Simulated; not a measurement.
{"formula": "HfCo2", "space_group": "Fd-3m", "property": "relaxed structure and ground state", "method": {"name": "AM05", "program": "VASP 6.6.1", "in_general": "The crystal is relaxed with density functional theory in VASP, a plane-wave PAW code, using AM05, a GGA functional, with spin. DFT starts from a learned potential's guess (PET-MAD or PET-OMat) where that lies near the starting structure, and from the starting structure too where the guess goes far. A few collinear magnetic orders are tried wherever a moment survives, and the relaxation keeps the starting symmetry unless such an order lowers it. All this is at 0 K, for perfectly ordered crystals, without zero-point energy, spin–orbit coupling, a Hubbard U or long-range dispersion forces. VASP gives the energies, forces and stresses, and our own optimiser moves the atoms and the cell, with the stress corrected for the finite cutoff."}, "notes": ["This is the lowest state found from seven collinear starts."], "caution": "Some of these results are doubtful; see the notes after them.", "values": {"volume_Å3_per_atom": 12.88, "density_g_per_cm3": 12.74, "formation_energy_eV_per_atom": -0.403, "band_gap_eV": 0.0, "magnetic_order": "ferromagnetic", "net_spin_moment_μB_per_formula_unit": 0.45, "largest_atomic_spin_moment_μB": 0.26}, "structure": {"origin_choice": 2, "cell": {"a": 6.761}, "sites": [["Hf", "8a", 0.125, 0.125, 0.125], ["Co", "16d", 0.5, 0.5, 0.5]], "relaxed_in": "AM05", "starting_structure": "a measured one from the Crystallography Open Database", "before_relaxation": {"space_group": "Fd-3m", "origin_choice": 2, "cell": {"a": 6.898}, "sites": [["Hf", "8a", 0.125, 0.125, 0.125], ["Co", "16d", 0.5, 0.5, 0.5]]}}, "measured": ["Measured at an unlisted temperature: a = 6.898 Å (Buschow et al., Journal of the Less-Common Metals 59, 61, 1978; COD 1524140). The relaxed volume is 5.8% smaller."], "notes_on_the_results": {"notes": ["Relaxed HfCo₂: space group Fd-3m, 6 atoms in the primitive cell, 12.88 Å³ per atom, 12.74 g/cm³", "Neighbours: Hf has 12 Co at 2.80 Å and 4 Hf at 2.93 Å. Co has 6 Co at 2.39 Å and 6 Hf at 2.80 Å [icosahedron].", "Formation energy: −0.403 eV per atom, from hcp Hf (space group P6_3/mmc) and ferromagnetic hcp Co (space group P6_3/mmc).", "Magnetism: ferromagnetic, with a net moment of 0.45 μB per formula unit (μ₀M = 0.136 T). The moments within atomic spheres, whose radii are about 0.4 of each atom's shortest bond and so grow with it, are Hf −0.03, Co 0.26 μB. DFT often gives a metal weak moments that the real one lacks, so these may not be real.", "Band gap (AM05): none, so it is a metal. The density of states at the Fermi level, averaged over about 0.1 eV, is 1.34 per eV per atom. Its spin polarisation is 17%, in favour of the majority spin."]}, "run_times": {"this_calculation": ["VASP, AM05 single point, 12 runs: from 26 s (6 atoms, 7×7×7 k-mesh, light settings) to 5.4 min (12 atoms, 256 k-points, spin-polarised, light settings) on 16 vCPUs, summing to 21 min.", "The learned potential PET-OMat, finite-difference Hessian to precondition DFT's relaxation, 2 runs (6 atoms): 9 s each on 4 vCPUs (AMD EPYC).", "VASP, AM05 relaxation, 2 runs (6 atoms, 6×6×6 k-mesh, spin-polarised, 3 steps): 2.3 to 2.5 min each on 16 vCPUs.", "VASP, AM05 single point with band energies (6 atoms, 9×9×9 k-mesh, bands at 68 k-points, spin-polarised): 1.7 min on 16 vCPUs (AMD EPYC).", "Together these used 7.4 vCPU-hours."]}}